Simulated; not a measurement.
{"formula": "LaPdGa11", "space_group": "C2/m", "property": "relaxed structure and formation energy", "method": {"name": "r²SCAN", "program": "dft", "known_error": "On alloys and other crystals with few anions or none in our tests, it missed measured formation enthalpies by 0.05 eV per atom and volumes by 1.5% on average. Its competing phases and elements may have used any of our builds. Put on one zero, their energies agreed within 0.13 meV per atom in nine of ten, but about one magnetic run in fifty ended in another state."}, "notes": ["A learned potential took the relaxation's first steps, and DFT finished it. No distortion of lower symmetry was looked for, except any that an order of spins or orbitals brings, so the crystal may be unstable against one.", "The hull is built from a list of measured and predicted phases of these elements, in the same method. Most of those were relaxed by a learned potential and then loosely by DFT, which in a few left the potential's cell as it was.", "In our tests the cohesive energies of 22 transition metals missed by 0.4 eV per atom on average, and a compound carries its elements' errors in proportion.", "The states at the Fermi level are averaged over about 0.1 eV.", "A label such as Ga1 counts that element's sites, in the structure's order.", "The formation energy is relative to double hcp La, fcc Pd (ferromagnetic in r²SCAN, unlike the real metal; the moments lower that metal by about 10 meV per Pd atom) and α-Ga.", "Our list of phases has no other structure of this formula, so none was compared."], "values": {"formation_energy_eV_per_atom": -0.214, "energy_above_hull_meV_per_atom": 143, "cohesive_energy_eV_per_atom": 3.23, "band_gap_eV": 0.0, "states_at_fermi_level_per_eV_per_atom": 0.35, "unenhanced_sommerfeld_coefficient_mJ_per_K2_per_mol_of_atoms": 0.83, "density_g_per_cm3": 7.04, "volume_Å3_per_atom": 18.38, "magnetic_order": "none", "dimensions_of_bonding": 3, "is_polar": false, "nearest_neighbours_Å": {"Ga–Ga": 2.59, "Pd–Ga": 2.59, "La–Ga": 3.33}, "neighbours": {"La": "16 Ga at 3.33 to 3.50 Å", "Pd": "10 Ga (2 at 2.59, 4 at 2.70 and 4 at 2.73 Å)", "Ga1": "2 Pd at 2.59 Å and 8 Ga at 2.75 Å", "Ga2": "10 Ga at 2.59 to 3.23 Å and 2 La at 3.33 Å [distorted icosahedron]", "Ga3": "8 Ga at 2.71 to 3.13 Å, 1 Pd at 2.73 Å and 2 La at 3.36 and 3.46 Å", "Ga4": "1 Pd at 2.70 Å, 12 Ga at 2.71 to 3.37 Å and 1 La at 3.50 Å"}, "lowest_mixture_of_other_formulas": [{"formula": "LaPdGa6", "space_group": "P4/mmm", "share_of_atoms": 0.615, "formation_energy_eV_per_atom": -0.581, "structure_is_from": "the Materials Project"}, {"formula": "Ga", "share_of_atoms": 0.385}], "energy_above_that_mixture_meV_per_atom": 143}, "structure": {"cell": {"a": 5.174, "b": 12.279, "c": 7.896, "beta": 107.73}, "sites": [["La", "2a", 0, 0, 0], ["Pd", "2d", 0, 0.5, 0.5], ["Ga", "2c", 0, 0, 0.5], ["Ga", "4e", 0.25, 0.25, 0], ["Ga", "8j", 0.1214, 0.3898, 0.2338], ["Ga", "8j", 0.1973, 0.1768, 0.3651]], "relaxed_in": "r²SCAN", "before_relaxation": {"source": "a calculated one from the Alexandria database", "space_group": "C2/m", "cell": {"a": 5.284, "b": 12.296, "c": 8.044, "beta": 108.89}, "sites": [["La", "2a", 0, 0, 0], ["Pd", "2d", 0, 0.5, 0.5], ["Ga", "2c", 0, 0, 0.5], ["Ga", "4e", 0.25, 0.25, 0], ["Ga", "8j", 0.1162, 0.3905, 0.2286], ["Ga", "8j", 0.1955, 0.1775, 0.362]]}}, "notes_on_the_results": {"notes": ["No moments survive from a start with parallel spins."]}, "run_times": {"relaxation_and_ground_state": ["The learned potential PET-MAD, first guess at the structure, which DFT may not use (13 atoms): 9 s on 4 vCPUs (Intel Xeon).", "r²SCAN single point, 2 runs (13 atoms): 13 s (160 k-points, light settings) and 26 s (45 k-points, spin-polarised) on 4 vCPUs.", "r²SCAN single point, 2 runs (13 atoms): 15 s (160 k-points, spin-polarised, light settings) and 18 s (375 k-points) on 16 vCPUs (Intel Xeon).", "r²SCAN relaxation, 2 runs (13 atoms): 43 s (192 k-points, 12 steps) and 45 s (375 k-points, 5 steps) on 16 vCPUs (Intel Xeon).", "r²SCAN single point with band energies (13 atoms, 192 k-points, bands at 294 k-points): 11 s on 16 vCPUs (AMD EPYC).", "Together these used 38 vCPU-minutes."]}}